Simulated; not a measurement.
{"formula": "MoS2", "space_group": "P6_3/mmc", "property": "point defect", "of": {"defect": "interstitial Ag"}, "method": {"name": "r²SCAN+rVV10 supercell at one k-point, searched from several starting structures in PBEsol, corrected for its size, and set against HSE06's band edges, with the energies of the states that are stable or nearly so from a larger supercell of 114 atoms", "program": "VASP 6.6.1, with our DFT code for the band edges and the permittivity, and pydefect 0.10.1 for the correction", "known_error": "Twenty-nine levels of Ti to Cu, nearly all in tetrahedral semiconductors, were 0.2 eV from measured ones on average, but both in gaps of over 3.5 eV were 0.8 too high; formation energies were 0.5 eV off for Schottky and Frenkel pairs, nearly all in halides, and a like calculation of neutral oxygen vacancies was 0.8 eV off; those tests had no larger supercell and no 4d or 5d guest."}, "notes": ["Charges from +3 to −1 were calculated, in a supercell of 54 atoms whose images lie 9.5 Å apart. There, at one mean-value k-point, away from Γ, VASP relaxed twelve defect structures with PBEsol, and then, with r²SCAN+rVV10, the best at each charge that the defect held. A relaxation stops, often at its first step in the second functional, once it is predicted to gain under 4 meV more in the first or 8 meV in the second, and that gain is counted. One that runs out of steps may have up to 50 meV left. The size correction (after Kumagai and Oba) uses a static permittivity of 5.8 to 14.8 by axis.", "Where Ag has a partly filled d or f shell, its levels are less sure, since r²SCAN misplaces such a shell.", "Only its likeliest places were calculated, so a lower one may have been missed. Only the nearest neighbours are listed, so longer bonds may be left out."], "caution": "Some of these results are doubtful; see the notes after them.", "structure": {"cell": {"a": 3.173, "c": 12.435}, "sites": [["Mo", "2c", "1/3", "2/3", 0.25], ["S", "4f", "1/3", "2/3", 0.6249]], "relaxed_in": "r²SCAN+rVV10", "starting_structure": "a measured one from the Crystallography Open Database"}, "values": {"host_band_gap_eV": 1.47, "stable_charges": [1, 0], "transition_levels": [{"charges": "+1/0", "above_valence_band_eV": 1.38, "below_conduction_band_eV": 0.09, "kind": "shallow donor"}], "formation_energy_with_fermi_level_at_valence_band_top_eV": {"+1": 1.09, "0": 2.47}, "formation_energy_with_fermi_level_in_mid_gap_eV": 1.83, "growth_for_these_energies": {"favours_the_defect": "most", "chemical_potentials_from_elements_at_0_K_eV": {"Ag": 0.0}, "in_equilibrium_with": ["elemental Ag"]}}, "ground_state": {"method": "r²SCAN+rVV10", "program": "our DFT code", "energy_above_hull_meV_per_atom": 0, "magnetic_order": "none"}, "notes_on_the_results": {"notes": ["Aligned by the mean electrostatic potential, HSE06's valence-band top lies 0.28 eV below r²SCAN+rVV10's, and its conduction-band bottom 0.18 eV above r²SCAN+rVV10's, whose gap is 1.02 eV with the supercell's settings. Unless it is said below, a deep level stays put while those edges move, so its depth changes by that edge's shift.", "With r²SCAN+rVV10, VASP also relaxed the states that are stable or nearly so in a larger supercell, of 114 atoms whose images lie 13.8 Å apart, and corrected them likewise. That changed their energies by +0.13 eV at +1, +0.01 eV at 0 and +0.01 eV at −1. The results include those changes, while the structures and any other state's energy are the first cell's. Counting from the valence-band top, the first cell alone gave (+1/0) shallow, about 0.09 eV from the conduction-band bottom by a hydrogen-like model. A still larger cell might move the formation energy by up to as much again, either way.", "The level (+1/0) is shallow: no deeper state of its electron was found by a search that began in PBEsol, and a hydrogen-like model with a calculated band mass of 0.78 free-electron masses binds it by roughly 0.09 eV.", "At a charge of +1, it has 6 S at 2.53 Å.", "With the Fermi level at the valence-band top, the formation energy is 4.06 eV at a charge of −1. By these runs that charge is never stable, and in a larger cell the defect may not keep it.", "The functionals r²SCAN+rVV10 and HSE06 agree that this defect can turn positive (a donor level), and that it is stable at a charge of +1 and 0. A level counts here however deep it is, and needn't dope the crystal. No level has a value in two of them. These results aren't independent: the hybrid starts from r²SCAN+rVV10's structures and spins and tries no other charge, and r²SCAN+rVV10 takes HSE06's band edges. The defect wasn't calculated in DD-RSH-CAM.", "Across a series of dopants between the atoms in this crystal, r²SCAN+rVV10 and HSE06 mostly agree on the trend of the levels that both give as values. Among 18 dopants, 64 pairs of those levels have the same charges and lie at least 5% of the gap apart in some functional, and both put 55 of these pairs in the same order. That leaves out any level that one of them doesn't settle, on which they may agree less. On whether a dopant can turn positive, negative, both or neither anywhere in the gap, they agree for 22 of the 23 whose stable charges both give. DD-RSH-CAM has too few of those levels to be compared.", "The remaining notes are on the crystal's structure and ground state.", "At its size, the gap in r²SCAN+rVV10 is typically 20 to 40% too narrow, by our tests, and can be under half the real one."]}, "run_times": {"this_property": ["Our DFT code, r²SCAN single point, 2 runs (6 atoms): 4 s (98 k-points) and 9 s (432 k-points) on 4 vCPUs (Intel Xeon).", "Our DFT code, r²SCAN single point with band energies, 4 runs (6 atoms): from 7 s (98 k-points, bands at 8 k-points) to 11 s (98 k-points, bands at 79 k-points) on 4 vCPUs (Intel Xeon), summing to 34 s.", "Our DFT code, HSE06 single point with band energies (6 atoms, 243 k-points, bands at 4 k-points): 47 s on 16 vCPUs (Intel Xeon).", "Our DFT code, r²SCAN DFPT Γ-point phonons, permittivity and Born charges with their ground state (6 atoms, 243 k-points, further k-points of its own for the field's response): 12 s on 16 vCPUs (Intel Xeon).", "pydefect, finite-size charge corrections, 15 runs: 2 to 3 s each on 4 vCPUs (AMD EPYC), summing to 39 s.", "Its runs, timed or not, include those on the perfect crystal, and any on an element, but not those behind its hull of competing phases."]}}